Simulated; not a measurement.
{"series": "Core levels after adsorption of the compounds MCp(NMe2)3 on bare C54-TiSi₂(001)", "what_changes": "the central atom M", "about": "These values are gathered from the members' own records, and the series may have further members that aren't given here. A pair of members is compared in the methods that have both. The methods disagree on it if two put it in opposite orders, each by more than any stated margin, and it's otherwise too close to tell if one is within that margin. Signs are counted likewise. A percentage is null where the mean size is within the margin. Agreement between methods doesn't show that they're right.", "quantities": [{"quantity": "shift of the named atom's line from the free molecule's, in eV", "methods_and_checks": ["Plane-wave PAW DFT in VASP 6.6.1, as the difference of total energies with and without a core hole, corrected on a surface for the hole's periodic images. Each functional takes the same structure, which r²SCAN+rVV10 in our DFT code relaxed, mostly from a learned potential's proposal. Each element's binding energies are tied to one measured line, so the functionals' agreement on their size shows little, and it's their changes between members that test them. The runs have a frozen core, and on our test molecules r²SCAN's 2p shifts of Al, Si, P and S were on average 6 to 7% larger than all-electron PySCF's, by up to 0.6 eV, and some metals' were off by as large a share or more. A small shift whose initial- and final-state parts nearly cancel can be off by a larger one. A member with unlike atoms of an element gives the sort that its note names. Unless the quantity names an element, that atom can be of another element from one member to the next, as the one that binds comes first. Outside metals each face has its own zero, its vacuum level, so a change of binding energy between faces includes that of their potentials, and spectra wouldn't show it as it stands. Members can differ in their site and coverage, and their own records have the known errors."], "members": [{"member": "ZrCp(NMe2)3", "note": "3d5/2 of Zr in ZrCp(NMe2)3, bonded to 3 N and 5 C, and to Si of the surface; counted from free ZrCp(NMe2)3's Zr bonded to 3 N and 5 C; its sort is unchecked against measurements", "r²SCAN": -0.64, "RPBE": -0.7, "PBEsol": -0.52}, {"member": "HfCp(NMe2)3", "note": "4f7/2 of Hf in HfCp(NMe2)3, bonded to H, 3 N and C, and to 2 Si of the surface; counted from free HfCp(NMe2)3's Hf bonded to 3 N and 5 C; its own record has a doubt; its sort is unchecked against measurements", "r²SCAN": -1.42, "RPBE": -1.4, "PBEsol": -1.27}], "agreement": {"margin": 0.1, "all methods": {"on_each_member's_sign": {"agree": 2, "disagree": 0}, "on_each_pair's_order": {"agree": 1, "disagree": 0}}, "RPBE against r²SCAN": {"on_each_member's_sign": {"agree": 2, "disagree": 0}, "on_each_pair's_order": {"agree": 1, "disagree": 0}, "mean_difference": -0.02, "mean_absolute_difference_as_percent_of_the_mean_size": 3.9, "mean_absolute_difference_in_changes_between_members_as_percent_of_their_mean_size": 10.3}, "PBEsol against r²SCAN": {"on_each_member's_sign": {"agree": 2, "disagree": 0}, "on_each_pair's_order": {"agree": 1, "disagree": 0}, "mean_difference": 0.135, "mean_absolute_difference_as_percent_of_the_mean_size": 13.1, "mean_absolute_difference_in_changes_between_members_as_percent_of_their_mean_size": 3.8}}}, {"quantity": "N 1s binding energy from the Fermi level, in eV", "methods_and_checks": ["Plane-wave PAW DFT in VASP 6.6.1, as the difference of total energies with and without a core hole, corrected on a surface for the hole's periodic images. Each functional takes the same structure, which r²SCAN+rVV10 in our DFT code relaxed, mostly from a learned potential's proposal. Each element's binding energies are tied to one measured line, so the functionals' agreement on their size shows little, and it's their changes between members that test them. The runs have a frozen core, and on our test molecules r²SCAN's 2p shifts of Al, Si, P and S were on average 6 to 7% larger than all-electron PySCF's, by up to 0.6 eV, and some metals' were off by as large a share or more. A small shift whose initial- and final-state parts nearly cancel can be off by a larger one. A member with unlike atoms of an element gives the sort that its note names. Unless the quantity names an element, that atom can be of another element from one member to the next, as the one that binds comes first. Outside metals each face has its own zero, its vacuum level, so a change of binding energy between faces includes that of their potentials, and spectra wouldn't show it as it stands. Members can differ in their site and coverage, and their own records have the known errors."], "members": [{"member": "ZrCp(NMe2)3", "note": "1s of N in ZrCp(NMe2)3, bonded to 2 C and Zr, and to Ti of the surface; its sort is unchecked against measurements", "r²SCAN": 398.81, "RPBE": 398.77, "PBEsol": 398.93}, {"member": "HfCp(NMe2)3", "note": "1s of N in HfCp(NMe2)3, bonded to 2 C and Hf, and to Ti of the surface; its own record has a doubt; its sort is unchecked against measurements", "r²SCAN": 398.58, "RPBE": 398.57, "PBEsol": 398.71}], "agreement": {"margin": 0.1, "all methods": {"on_each_member's_sign": {"agree": 2, "disagree": 0}, "on_each_pair's_order": {"agree": 1, "disagree": 0}}, "RPBE against r²SCAN": {"on_each_member's_sign": {"agree": 2, "disagree": 0}, "on_each_pair's_order": {"agree": 1, "disagree": 0}, "mean_difference": -0.025, "mean_absolute_difference_as_percent_of_the_mean_size": 0.0, "mean_absolute_difference_in_changes_between_members_as_percent_of_their_mean_size": 13.0}, "PBEsol against r²SCAN": {"on_each_member's_sign": {"agree": 2, "disagree": 0}, "on_each_pair's_order": {"agree": 1, "disagree": 0}, "mean_difference": 0.125, "mean_absolute_difference_as_percent_of_the_mean_size": 0.0, "mean_absolute_difference_in_changes_between_members_as_percent_of_their_mean_size": 4.3}}}, {"quantity": "C 1s binding energy from the Fermi level, in eV", "methods_and_checks": ["Plane-wave PAW DFT in VASP 6.6.1, as the difference of total energies with and without a core hole, corrected on a surface for the hole's periodic images. Each functional takes the same structure, which r²SCAN+rVV10 in our DFT code relaxed, mostly from a learned potential's proposal. Each element's binding energies are tied to one measured line, so the functionals' agreement on their size shows little, and it's their changes between members that test them. The runs have a frozen core, and on our test molecules r²SCAN's 2p shifts of Al, Si, P and S were on average 6 to 7% larger than all-electron PySCF's, by up to 0.6 eV, and some metals' were off by as large a share or more. A small shift whose initial- and final-state parts nearly cancel can be off by a larger one. A member with unlike atoms of an element gives the sort that its note names. Unless the quantity names an element, that atom can be of another element from one member to the next, as the one that binds comes first. Outside metals each face has its own zero, its vacuum level, so a change of binding energy between faces includes that of their potentials, and spectra wouldn't show it as it stands. Members can differ in their site and coverage, and their own records have the known errors."], "members": [{"member": "ZrCp(NMe2)3", "note": "1s of C in ZrCp(NMe2)3, bonded to 3 H and N; its sort is unchecked against measurements", "r²SCAN": 285.93, "RPBE": 285.85, "PBEsol": 285.81}, {"member": "HfCp(NMe2)3", "note": "1s of C in HfCp(NMe2)3, bonded to H, 2 C and Hf, and to Ti of the surface; its own record has a doubt; its sort is unchecked against measurements", "r²SCAN": 284.33, "RPBE": 284.33, "PBEsol": 284.49}], "agreement": {"margin": 0.1, "all methods": {"on_each_member's_sign": {"agree": 2, "disagree": 0}, "on_each_pair's_order": {"agree": 1, "disagree": 0}}, "RPBE against r²SCAN": {"on_each_member's_sign": {"agree": 2, "disagree": 0}, "on_each_pair's_order": {"agree": 1, "disagree": 0}, "mean_difference": -0.04, "mean_absolute_difference_as_percent_of_the_mean_size": 0.0, "mean_absolute_difference_in_changes_between_members_as_percent_of_their_mean_size": 5.0}, "PBEsol against r²SCAN": {"on_each_member's_sign": {"agree": 2, "disagree": 0}, "on_each_pair's_order": {"agree": 1, "disagree": 0}, "mean_difference": 0.02, "mean_absolute_difference_as_percent_of_the_mean_size": 0.0, "mean_absolute_difference_in_changes_between_members_as_percent_of_their_mean_size": 17.5}}}, {"quantity": "shift from the substrate's own line, of a surface atom that the species has changed, in eV", "methods_and_checks": ["Plane-wave PAW DFT in VASP 6.6.1, as the difference of total energies with and without a core hole, corrected on a surface for the hole's periodic images. Each functional takes the same structure, which r²SCAN+rVV10 in our DFT code relaxed, mostly from a learned potential's proposal. Each element's binding energies are tied to one measured line, so the functionals' agreement on their size shows little, and it's their changes between members that test them. The runs have a frozen core, and on our test molecules r²SCAN's 2p shifts of Al, Si, P and S were on average 6 to 7% larger than all-electron PySCF's, by up to 0.6 eV, and some metals' were off by as large a share or more. A small shift whose initial- and final-state parts nearly cancel can be off by a larger one. A member with unlike atoms of an element gives the sort that its note names. Unless the quantity names an element, that atom can be of another element from one member to the next, as the one that binds comes first. Outside metals each face has its own zero, its vacuum level, so a change of binding energy between faces includes that of their potentials, and spectra wouldn't show it as it stands. Members can differ in their site and coverage, and their own records have the known errors."], "members": [{"member": "ZrCp(NMe2)3", "note": "2p3/2 of surface Ti bonded to 7 Si, and to N of the species; its sort is unchecked against measurements", "r²SCAN": 0.78, "RPBE": 0.72, "PBEsol": 0.72}, {"member": "HfCp(NMe2)3", "note": "2p3/2 of surface Ti bonded to 8 Si, and to N of the species; its own record has a doubt; its sort is unchecked against measurements", "r²SCAN": 0.75, "RPBE": 0.68, "PBEsol": 0.68}], "agreement": {"margin": 0.1, "all methods": {"on_each_member's_sign": {"agree": 2, "disagree": 0}, "on_each_pair's_order": {"agree": 0, "disagree": 0, "too_close_to_tell": 1}}, "RPBE against r²SCAN": {"on_each_member's_sign": {"agree": 2, "disagree": 0}, "on_each_pair's_order": {"agree": 0, "disagree": 0, "too_close_to_tell": 1}, "mean_difference": -0.065, "mean_absolute_difference_as_percent_of_the_mean_size": 8.5, "mean_absolute_difference_in_changes_between_members_as_percent_of_their_mean_size": null}, "PBEsol against r²SCAN": {"on_each_member's_sign": {"agree": 2, "disagree": 0}, "on_each_pair's_order": {"agree": 0, "disagree": 0, "too_close_to_tell": 1}, "mean_difference": -0.065, "mean_absolute_difference_as_percent_of_the_mean_size": 8.5, "mean_absolute_difference_in_changes_between_members_as_percent_of_their_mean_size": null}}}]}